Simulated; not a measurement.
{"formula": "NaFeF3", "space_group": "Pnma", "property": "refractive index and optical absorption", "method": {"name": "r²SCAN+U by independent particles, moved to HSE06's gap, without excitons, local fields, phonons or spin–orbit coupling", "program": "dft", "known_error": "We have no test on magnets, and in our tests on 54 other crystals with direct gaps over 1.2 eV, it missed the refractive index measured below the gap by 3% on average."}, "notes": ["In a magnet one shift for all transitions is crude, and those within an ion's own shell, which colour many such crystals, are missing.", "The onsets share the error of HSE06's gap. In our tests on 44 magnetic insulators of 3d metals, HSE06 missed the measured gap, mostly an edge of absorption, by 0.7 eV on average, and was usually too wide.", "The remaining notes are on the crystal's structure and ground state.", "In our tests on five chlorides and bromides, the gap in r²SCAN with a U was up to 1.5 eV too narrow. We have tested no fluoride, whose gap may be several eV too narrow.", "r²SCAN+U can choose the wrong magnetic order, or give one to a crystal that really has none."], "values": {"refractive_index_at_long_wavelengths": 1.47, "electronic_permittivity": 2.17, "refractive_index_at_589_nm": 1.48, "refractive_index_at_589_nm_by_polarisation": {"along a": 1.49, "along b": 1.48, "along c": 1.48}, "birefringence_at_long_wavelengths": 0.003, "birefringence_at_589_nm": 0.003, "abbe_number": 63, "onset_of_direct_absorption_at_1_per_μm_eV": 6.18, "onset_above_band_gap_eV": 2.51, "onset_of_direct_absorption_at_10_per_μm_eV": 6.33, "direct_absorption_at_589_nm_per_μm": 0, "efficiency_of_an_ideal_solar_cell_0.5_μm_thick_by_direct_absorption_percent": 0.0}, "structure": {"cell": {"a": 5.639, "b": 7.923, "c": 5.427}, "sites": [["Na", "4c", 0.0581, 0.25, 0.4831], ["Fe", "4a", 0, 0, 0], ["F", "4c", 0.4443, 0.25, 0.6193], ["F", "8d", 0.2069, 0.5636, 0.6868]], "relaxed_in": "r²SCAN+U (U = 2.5 eV on Fe)", "starting_structure": "a calculated one from the Materials Project"}, "ground_state": {"method": "r²SCAN+U", "program": "dft", "energy_above_hull_meV_per_atom": 0, "magnetic_order": "antiferromagnetic"}, "notes_on_the_results": {"notes": ["Every transition is moved up by 0.65 eV, which makes the least direct gap 3.67 eV, as in HSE06. That is also its band gap.", "The transition across r²SCAN+U's least direct gap, at Γ, is forbidden or nearly so: its Kane energy 2|p|²/m is under 0.01 eV. No transition at that point up to 3.0 eV higher has a mean Kane energy of 1 eV.", "Direct absorption that is under 1 per μm, but can still matter in a thick piece, begins at the least direct gap of 3.67 eV.", "The polarisations' onsets lie close together: their spread, from where one reaches 1 per μm to where all do, is 0.03 eV.", "Up to 11 eV, the mean ε₂, smoothed by 0.1 eV, has peaks of 0.67 at 7.0 eV, 1.5 at 9.0 eV and 1.6 at 10.5 eV."]}, "run_times": {"this_property": ["HSE06 single point with band energies (20 atoms, 24 k-points, bands at 4 k-points, spin-polarised): 77 s on 16 vCPUs (Intel Xeon).", "r²SCAN+U single point with independent-particle optics (20 atoms, 150 k-points, 75-point k-mesh for the optics, 167 bands, k·p interpolation between the k-points, spin-polarised): 47 s on 16 vCPUs (AMD EPYC).", "r²SCAN+U single point with independent-particle optics (20 atoms, 150 k-points, 1 k-point for the optics, 51 empty bands, spin-polarised): 69 s on 16 vCPUs (AMD EPYC).", "Together these used 51 vCPU-minutes."]}}